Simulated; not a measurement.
{"material": "amorphous SiO₂/largely crystalline HfO₂ with an oxide layer of 75% Dy and 25% Ce", "family": "dipole layers between amorphous silica and largely crystalline hafnia", "design": {"dopant": "Ce", "codopant": "Dy", "share": 75}, "added_cations_1e14_per_cm2": {"Ce": 1.81, "Dy": 5.44}, "method": "Learned potentials made this structure. NEP89 quenched the two films, and PET-MAD relaxed them, and then, with every mass set to 25 u, melted the middle of the stack at 5000 K, held it at 3200 K for 4.5 ps, cooled it to 1400 K in 9 ps and then to 100 K, and relaxed it. r²SCAN in our DFT code at 500 eV (PAW, Γ point, dipole correction) then relaxed it for up to 12 steps, towards 0.12 eV/Å. Atoms tagged 0 stayed where the potentials put them, and those tagged 2 moved as one body. The undoped stacks' and crystalline oxides' values were calculated beforehand in our DFT code, with the same PAW files. A threshold shift is the vacuum step of a blank, which is the same stack with a layer of HfO₂, less this stack's. The learned potential is poor for open 4f shells, so it melted Y in place of Dy, and only the DFT relaxation tells the two apart. There Dy is trivalent, with its 4f electrons held in the core, so their levels are left out of the gap.", "check_against_measurements": "This method missed its check: for six elements, differences between mean shifts were 0.32 V off, where 0.25 was allowed and predicting no change gives 0.44. That supports a large change's direction, and not its size. The other quantities are unchecked. No measured shift was compared for Ce. Measured with Dy alone, in other stacks: about −0.25 V from a 1 nm cap, of which an unknown share reached the interface (Van Elshocht et al., Journal of Vacuum Science and Technology B 27, 209, 2009).", "limits": "There is no silicon channel, gate metal or fixed charge, and the layer was put at the interface by hand. The potentials have no explicit long-range electrostatics. PET-MAD's energies favour large dipoles more than r²SCAN's do, so it probably exaggerates differences between layers. The slab's free faces can set its gap. The melt's height is fixed by an assumed volume for each oxide, which the added thickness mostly repeats.", "note": "This is one small glass. Its step scatters from glass to glass by 0.6 to 1.2 V, depending on the layer, so only the mean of many is a prediction. A state's shares are as our DFT code divides it among the atoms, and another division would give other shares.", "caution": "Some of these results are doubtful; see the notes after them.", "zero_of_the_shifts": "The blank only adds HfO₂ to HfO₂, which should shift nothing, yet its vacuum step lies 0.26 ± 0.05 V from that of the stack with no layer, for an unknown cause. So the zero of these shifts is unsure by about that much, and those from the blank were mostly more negative than the measured ones.", "threshold_shift_of_all_cells_V": {"mean": -0.515, "standard_error": 0.065, "cells": 123, "mean_from_the_stack_with_no_layer": -0.246}, "r2SCAN": {"vacuum_step_hafnia_less_silica_eV": -1.386, "slab_gap_eV": 1.352, "highest_filled_state_shares": {"O": 0.96, "Si": 0.0, "Hf": 0.03, "Ce": 0.0, "Dy": 0.0}, "lowest_empty_state_shares": {"O": 0.04, "Si": 0.0, "Hf": 0.0, "Ce": 0.95, "Dy": 0.0}, "threshold_shift_V": -0.107, "largest_force_left_eV_per_angstrom": 0.118, "dopants": {"Ce": {"effective_coordination_number": 5.3, "oxygen_bond_angstrom": 2.267, "share_of_its_oxygens_on_Si": 0.1, "share_of_its_oxygens_on_Hf": 0.8}, "Dy": {"effective_coordination_number": 5.39, "oxygen_bond_angstrom": 2.248, "share_of_its_oxygens_on_Si": 0.41, "share_of_its_oxygens_on_Hf": 0.67}}, "Si_O_Si_bridges": 41, "oxygens_on_one_Si": 15, "O_O_bonds": 0}, "HSE06_on_that_structure": {"vacuum_step_hafnia_less_silica_eV": -1.475, "slab_gap_eV": 2.764}, "structure_from_the_learned_potentials": {"cell_angstrom": [10.5, 10.5, 29.0], "elements": "O Si Si O O Si Si O O Si O O Si O O O O O Si O O O O O O O O O Si O O Si O O O Si Si O O O Si O O O Si O O Si O O Si Si Si O Si O O O O Si O O Si Si Si O Si Si O O O O Hf Hf O Hf Hf O O O Hf Hf O O O O O O O O O O Hf O O O Hf Hf Hf O O O O O O Hf O Hf O O O O O O O O O Hf Hf Hf O O O Hf O O O Hf O O Hf Hf Hf O O Hf O O Hf O O Hf O Hf Ce O O Dy Dy Dy O O O Dy O O Dy O O O Dy O O Ce O", "tags": "100010111110100100110000101010101110111100001000010111000110101000100110121112112212122212122221121221112221121211222221211111121211212222111122111111111111111111111", "positions_angstrom": [[0.069, 10.497, 10.143], [2.773, 7.508, 6.191], [5.548, 6.995, 6.995], [3.584, 1.217, 7.936], [2.436, 1.19, 10.299], [3.217, 6.475, 8.701], [0.031, 6.487, 10.218], [7.234, 6.264, 13.322], [4.547, 10.141, 9.871], [5.203, 9.317, 11.128], [8.451, 2.407, 9.447], [2.497, 7.604, 7.79], [1.053, 0.917, 11.082], [8.548, 8.969, 6.033], [0.393, 4.509, 6.77], [0.389, 8.161, 14.572], [6.854, 7.806, 7.507], [10.115, 5.268, 9.132], [3.861, 1.069, 9.521], [6.002, 7.971, 10.798], [9.142, 8.653, 8.603], [6.147, 5.694, 6.233], [2.276, 0.732, 5.804], [8.913, 0.657, 7.57], [1.126, 5.592, 11.116], [10.33, 0.14, 5.426], [4.008, 9.06, 12.187], [8.212, 4.478, 7.477], [3.772, 8.047, 13.41], [4.796, 1.503, 5.654], [9.059, 4.036, 11.736], [2.027, 4.667, 6.723], [3.028, 6.835, 10.247], [1.236, 0.384, 12.56], [4.84, 2.276, 9.97], [0.05, 9.358, 9.024], [5.204, 3.849, 9.74], [6.177, 10.363, 11.967], [8.613, 9.461, 12.258], [3.024, 6.728, 12.776], [6.69, 4.342, 6.934], [7.545, 0.778, 5.31], [4.416, 7.71, 6.039], [2.776, 3.269, 6.314], [7.716, 0.024, 11.467], [5.593, 3.934, 8.076], [2.401, 5.958, 5.755], [9.656, 5.201, 7.585], [9.346, 6.672, 6.974], [8.252, 1.512, 11.908], [8.824, 0.057, 6.038], [6.022, 6.108, 14.398], [2.864, 5.652, 11.431], [0.629, 7.926, 9.719], [1.202, 10.078, 6.131], [2.55, 5.073, 8.211], [4.798, 6.534, 8.355], [9.246, 6.806, 11.148], [4.007, 4.68, 10.544], [6.364, 1.635, 6.067], [6.544, 4.313, 10.458], [6.475, 1.238, 7.649], [9.001, 2.618, 10.979], [3.366, 1.736, 6.42], [7.773, 1.135, 8.632], [0.888, 9.844, 7.721], [6.968, 0.774, 18.915], [8.456, 7.984, 7.299], [6.737, 3.186, 5.822], [6.191, 10.393, 20.042], [7.572, 0.045, 9.82], [1.851, 8.677, 5.538], [4.471, 3.35, 19.492], [4.472, 2.211, 23.264], [8.185, 8.721, 15.157], [7.891, 3.494, 19.589], [0.952, 8.435, 19.555], [2.721, 1.063, 23.689], [9.811, 5.216, 16.092], [9.747, 9.758, 20.074], [2.719, 10.128, 22.161], [6.224, 10.127, 22.16], [2.253, 0.81, 16.142], [4.472, 3.464, 21.683], [2.53, 4.313, 12.54], [6.224, 8.754, 23.63], [9.722, 8.753, 23.641], [7.983, 8.716, 21.678], [6.173, 4.437, 20.065], [2.72, 6.315, 23.69], [2.841, 2.13, 19.382], [4.472, 0.739, 21.874], [9.719, 4.873, 22.166], [7.971, 5.992, 21.87], [6.223, 1.062, 23.688], [2.814, 4.62, 19.961], [8.253, 8.546, 19.498], [4.471, 7.462, 23.261], [2.061, 0.573, 18.196], [0.964, 8.716, 21.678], [7.974, 3.466, 21.681], [9.817, 7.179, 19.717], [4.017, 10.273, 17.848], [6.257, 8.006, 19.182], [0.971, 0.743, 21.872], [2.718, 4.875, 22.168], [4.47, 5.989, 21.875], [1.142, 3.36, 19.545], [4.472, 7.585, 17.546], [6.223, 3.504, 23.636], [8.292, 1.603, 19.364], [7.974, 0.742, 21.869], [0.5, 1.953, 18.226], [2.758, 7.444, 19.519], [0.97, 3.464, 21.685], [2.717, 8.755, 23.629], [6.222, 6.314, 23.688], [7.974, 2.209, 23.263], [6.222, 4.876, 22.165], [9.682, 5.825, 18.088], [4.473, 8.714, 21.678], [8.109, 4.359, 17.821], [3.19, 9.122, 14.569], [6.426, 7.923, 17.025], [5.3, 4.638, 14.447], [0.924, 9.538, 17.956], [9.712, 4.424, 19.946], [7.973, 7.462, 23.261], [2.594, 9.948, 20.004], [9.717, 3.502, 23.639], [0.788, 6.387, 15.41], [4.164, 0.11, 15.846], [0.968, 7.463, 23.262], [9.911, 0.795, 15.431], [9.718, 6.31, 23.69], [9.722, 10.124, 22.163], [9.721, 1.058, 23.69], [0.969, 5.99, 21.874], [4.307, 8.743, 19.313], [0.182, 2.349, 11.138], [4.456, 4.258, 17.728], [0.433, 4.184, 12.644], [2.721, 3.504, 23.64], [0.971, 2.209, 23.267], [10.066, 2.874, 16.253], [6.024, 2.117, 18.52], [5.863, 9.575, 15.911], [7.149, 6.187, 11.1], [6.234, 3.72, 16.428], [9.092, 7.659, 13.341], [4.722, 1.979, 15.437], [0.825, 6.961, 17.414], [2.552, 5.486, 15.643], [1.095, 10.177, 14.551], [7.538, 10.092, 17.9], [10.44, 5.788, 13.606], [2.921, 5.927, 17.886], [5.07, 7.395, 14.141], [7.877, 2.346, 15.883], [6.526, 6.186, 15.963], [3.248, 3.739, 14.544], [0.884, 3.247, 14.426], [0.942, 4.515, 17.994], [7.84, 0.159, 15.307], [8.292, 7.38, 17.767]]}, "structure_after_r2SCAN": {"cell_angstrom": [10.5, 10.5, 29.0], "elements": "O Si Si O O Si Si O O Si O O Si O O O O O Si O O O O O O O O O Si O O Si O O O Si Si O O O Si O O O Si O O Si O O Si Si Si O Si O O O O Si O O Si Si Si O Si Si O O O O Hf Hf O Hf Hf O O O Hf Hf O O O O O O O O O O Hf O O O Hf Hf Hf O O O O O O Hf O Hf O O O O O O O O O Hf Hf Hf O O O Hf O O O Hf O O Hf Hf Hf O O Hf O O Hf O O Hf O Hf Ce O O Dy Dy Dy O O O Dy O O Dy O O O Dy O O Ce O", "tags": "100010111110100100110000101010101110111100001000010111000110101000100110121112112212122212122221121221112221121211222221211111121211212222111122111111111111111111111", "positions_angstrom": [[0.014, 10.494, 10.14], [2.773, 7.508, 6.191], [5.548, 6.995, 6.995], [3.584, 1.217, 7.936], [2.372, 1.235, 10.25], [3.217, 6.475, 8.701], [0.023, 6.521, 10.17], [7.093, 6.182, 13.008], [4.486, 10.145, 9.834], [5.176, 9.341, 11.074], [8.417, 2.437, 9.382], [2.497, 7.604, 7.79], [0.997, 0.952, 11.034], [8.548, 8.969, 6.033], [0.393, 4.509, 6.77], [0.186, 8.156, 14.4], [6.854, 7.806, 7.507], [10.115, 5.268, 9.132], [3.813, 1.08, 9.515], [6.059, 8.062, 10.724], [9.142, 8.653, 8.603], [6.147, 5.694, 6.233], [2.276, 0.732, 5.804], [8.913, 0.657, 7.57], [1.127, 5.616, 11.013], [10.33, 0.14, 5.426], [3.992, 9.009, 12.113], [8.212, 4.478, 7.477], [3.712, 7.994, 13.318], [4.796, 1.503, 5.654], [9.01, 4.127, 11.591], [2.027, 4.667, 6.723], [3.046, 6.854, 10.236], [1.214, 0.444, 12.512], [4.799, 2.266, 9.983], [0.05, 9.358, 9.024], [5.2, 3.819, 9.73], [6.084, 10.45, 11.928], [8.479, 9.64, 12.457], [2.966, 6.681, 12.714], [6.69, 4.342, 6.934], [7.545, 0.778, 5.31], [4.416, 7.71, 6.039], [2.776, 3.269, 6.314], [7.636, 0.117, 11.475], [5.593, 3.934, 8.076], [2.401, 5.958, 5.755], [9.656, 5.201, 7.585], [9.346, 6.672, 6.974], [8.148, 1.621, 11.868], [8.824, 0.057, 6.038], [5.902, 5.982, 14.093], [2.853, 5.626, 11.37], [0.659, 7.945, 9.694], [1.202, 10.078, 6.131], [2.55, 5.073, 8.211], [4.798, 6.534, 8.355], [9.188, 6.886, 11.012], [4.03, 4.709, 10.485], [6.364, 1.635, 6.067], [6.557, 4.224, 10.442], [6.475, 1.238, 7.649], [8.913, 2.688, 10.908], [3.366, 1.736, 6.42], [7.773, 1.135, 8.632], [0.888, 9.844, 7.721], [6.875, 0.667, 18.385], [8.456, 7.984, 7.299], [6.737, 3.186, 5.822], [6.078, 10.311, 19.511], [7.589, 0.054, 9.835], [1.851, 8.677, 5.538], [4.372, 3.264, 18.97], [4.374, 2.128, 22.728], [7.88, 8.445, 14.968], [7.78, 3.359, 19.079], [0.874, 8.338, 18.953], [2.623, 0.98, 23.152], [9.678, 5.281, 15.7], [9.679, 9.681, 19.502], [2.621, 10.046, 21.625], [6.127, 10.044, 21.623], [2.222, 0.985, 15.748], [4.374, 3.381, 21.146], [2.485, 4.255, 12.398], [6.126, 8.671, 23.093], [9.624, 8.67, 23.104], [7.885, 8.633, 21.142], [6.078, 4.356, 19.506], [2.622, 6.232, 23.154], [2.743, 2.074, 18.927], [4.374, 0.657, 21.337], [9.622, 4.79, 21.629], [7.874, 5.909, 21.334], [6.125, 0.979, 23.151], [2.736, 4.565, 19.429], [8.168, 8.45, 19.022], [4.374, 7.379, 22.725], [1.963, 0.537, 17.756], [0.866, 8.633, 21.142], [7.876, 3.383, 21.144], [9.72, 7.105, 19.304], [3.95, 10.296, 17.416], [6.17, 7.929, 18.662], [0.873, 0.66, 21.336], [2.62, 4.792, 21.632], [4.372, 5.906, 21.338], [1.053, 3.304, 19.043], [4.379, 7.581, 17.037], [6.125, 3.421, 23.099], [8.2, 1.481, 18.846], [7.876, 0.66, 21.333], [0.354, 1.85, 17.844], [2.714, 7.406, 19.065], [0.873, 3.382, 21.149], [2.62, 8.672, 23.093], [6.124, 6.231, 23.152], [7.876, 2.127, 22.727], [6.124, 4.793, 21.628], [9.573, 5.743, 17.701], [4.375, 8.631, 21.142], [8.124, 4.126, 17.293], [3.062, 9.038, 14.431], [6.39, 7.845, 16.487], [5.133, 4.558, 14.062], [0.912, 9.469, 17.317], [9.602, 4.346, 19.444], [7.875, 7.379, 22.724], [2.455, 9.883, 19.474], [9.62, 3.419, 23.103], [0.719, 6.378, 15.121], [4.107, 0.146, 15.462], [0.87, 7.38, 22.726], [9.77, 0.694, 15.234], [9.621, 6.227, 23.154], [9.624, 10.041, 21.627], [9.624, 0.976, 23.154], [0.871, 5.907, 21.338], [4.25, 8.698, 18.794], [0.093, 2.364, 11.069], [4.299, 4.11, 17.184], [0.399, 4.178, 12.456], [2.624, 3.422, 23.104], [0.873, 2.126, 22.731], [9.852, 2.823, 15.933], [5.951, 2.034, 18.011], [5.781, 9.641, 15.457], [7.108, 6.19, 10.831], [6.136, 3.589, 15.95], [8.94, 7.573, 13.193], [4.713, 1.984, 15.054], [0.776, 6.892, 17.183], [2.475, 5.479, 15.311], [0.996, 10.121, 14.452], [7.445, 9.988, 17.388], [10.404, 5.824, 13.333], [2.915, 5.891, 17.462], [5.03, 7.358, 14.046], [7.774, 2.234, 15.361], [6.464, 5.964, 15.636], [3.118, 3.609, 14.409], [0.728, 3.233, 14.223], [0.817, 4.373, 17.444], [7.76, 0.024, 14.852], [8.189, 7.228, 17.353]]}, "notes_on_the_results": {"known_limit": "Where our DFT code holds a lanthanide's 4f shell in the core, it uses pslibrary's PAW files with an added f projector. That projector was set by agreement with VASP, so a repeat in VASP isn't wholly independent. "}, "run_times": ["melt and quench of 2 cells with the learned potential PET-MAD, 64 runs (165 atoms): 2,135 to 6,013 s each on 4 vCPUs (AMD EPYC, Intel Xeon).", "r²SCAN relaxation in our DFT code, 128 runs (165 atoms): 300 to 4,334 s each on 16 vCPUs (AMD EPYC, Intel Xeon).", "HSE06 single point in our DFT code, 4 runs (165 atoms): 596 to 1,143 s each on 16 vCPUs (AMD EPYC, Intel Xeon)."]}